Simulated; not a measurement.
{"formula": "CsTaB2O6", "space_group": "Pmn2_1", "property": "point defect", "of": {"defect": "Be on B's site"}, "method": {"name": "r²SCAN supercell at one k-point, searched from several starting structures in PBEsol, corrected for its size, and set against HSE06's band edges", "program": "VASP 6.6.1, with our DFT code for the band edges and the permittivity, and pydefect 0.10.1 for the correction", "known_error": "Twenty-four acceptors' levels were 0.26 eV from measured ones on average, and mostly too deep, and localised holes were up to 0.8 eV too deep; formation energies were 0.5 eV off for Schottky and Frenkel pairs, nearly all in halides, and a like calculation of neutral oxygen vacancies was 0.8 eV off."}, "notes": ["Charges from +1 to −1 were calculated, in a supercell of 80 atoms whose images lie 10.9 Å apart. There, at one mean-value k-point, away from Γ, VASP relaxed nine defect structures with PBEsol, and then, with r²SCAN, the best at each charge that the defect held. A relaxation stops, often at its first step in the second functional, once it is predicted to gain under 4 meV more in the first or 8 meV in the second, and that gain is counted. One that runs out of steps may have up to 50 meV left. The size correction (after Kumagai and Oba) uses a static permittivity of 10 to 22 by axis.", "Only the nearest neighbours are listed, so longer bonds may be left out. In such a compound of Ta, HSE06's gap may be too wide as well as too narrow, and the levels' depths err with it. The edges' error also passes into the formation energies of charged states, and of those with a shallow or localised carrier.", "The remaining notes are on the crystal's structure and ground state.", "In a wide-gap oxide of Ti, V, Nb, Ta, Mo or W, the gap in r²SCAN is typically 0 to 15% below the measured edge of absorption, by our tests."], "caution": "Some of these results are doubtful; see the notes after them.", "structure": {"cell": {"a": 7.606, "b": 3.91, "c": 9.834}, "sites": [["Cs", "2a", 0, -0.0164, 0], ["Ta", "2a", 0, 0.5592, 0.3852], ["B", "4b", 0.1626, 0.4938, 0.6741], ["O", "2a", 0, 0.0382, 0.3827], ["O", "2a", 0, 0.4806, 0.7402], ["O", "4b", 0.1756, 0.5334, 0.5378], ["O", "4b", 0.1914, 0.5368, 0.2517]], "relaxed_in": "r²SCAN", "starting_structure": "a measured one from the Crystallography Open Database"}, "values": {"host_band_gap_eV": 4.94, "stable_charges": [0, -1], "further_charges_may_be_stable": true, "transition_levels": [{"charges": "0/-1", "above_valence_band_eV": 1.42, "below_conduction_band_eV": 3.52, "kind": "hole localised at the defect"}], "formation_energy_with_fermi_level_at_valence_band_top_eV": {"0": 1.87, "-1": 3.29}, "formation_energy_with_fermi_level_in_mid_gap_eV": 0.82, "growth_for_these_energies": {"favours_the_defect": "most", "chemical_potentials_from_elements_at_0_K_eV": {"Be": -4.86, "B": -5.15}, "in_equilibrium_with": ["O₂ gas at 1000 K and 1 bar", "solid Cs₃Ta₅O₁₄ from the Materials Project", "solid Cs₂B₄O₇ (structure by analogy)", "solid CsBe₄(BO₃)₃ from the Materials Project"]}, "unpaired_electrons": {"0": 1, "-1": 0}, "capture_of_a_carrier": {"charge_before": 0, "captures": "electron", "zero_phonon_line_eV": 3.52, "relaxation_energy_eV": 1.59, "mean_phonon_energy_meV": 65, "huang_rhys_factor": null, "classical_barrier_to_nonradiative_capture_eV": 0.59, "emission_peak_if_radiative_eV": 1.93, "emission_width_at_300_K_eV": 0.82}}, "ground_state": {"method": "r²SCAN", "program": "our DFT code", "energy_above_hull_meV_per_atom": 0, "magnetic_order": "none"}, "notes_on_the_results": {"notes": ["Aligned by the mean electrostatic potential, HSE06's valence-band top lies 0.74 eV below r²SCAN's, and its conduction-band bottom 0.24 eV above r²SCAN's, whose gap is 3.95 eV with the supercell's settings. These values leave out spin–orbit coupling, which narrows the ground state's gap by 0.05 eV. Unless it is said below, a deep level stays put while those edges move, so its depth changes by that edge's shift.", "At the level (0/−1) the hole is localised on a single O (one with 1 Cs and 2 Ta neighbours). Its energy is taken from the orbital that it empties, in the distorted cell with that orbital filled, since r²SCAN would spread it out, and moves with the valence-band top from r²SCAN to HSE06. It isn't known whether the defect can turn positive, since no starting structure put a second hole into the first one's distortion.", "At a charge of −1, it has 3 O at 1.50 to 1.53 Å, where B had 3 O at 1.35 to 1.40 Å. At a charge of 0 the defect has the localised hole. 70% of its orbital is on one O, with 12% on another O nearby. The first O's 2 bonds to Ta, of 1.91 to 2.00 Å, lengthen by between 0.10 and 0.13 Å, and its bond to Cs, of 3.62 Å, lengthens by 0.27 Å. The O moves 0.22 Å relative to those neighbours.", "At a charge of 0 the defect can capture an electron from the conduction-band bottom, which frees 3.52 eV. The atoms then move, by 5.7 amu^½ Å in mass-weighted distance, and give 1.59 eV to phonons, so the emission peaks at 1.93 eV. Of that relaxation, 0.44 eV is the correction for the cell's size, mostly for the ions' polarisation beyond it. The motion and its forces are only those within the cell. By the forces that set off that motion, the phonons' mean energy is 65 meV, and so the Huang–Rhys factor is 24. That makes the band 0.76 eV wide at half its height in the cold, and 0.82 eV at 300 K. The two states' parabolas cross 0.59 eV up, which is the classical barrier to capture without light. Any error in HSE06's gap passes into these energies. Stiff modes rule the phonons' mean energy, and far softer ones the atoms' motion, so that Huang–Rhys factor can't be trusted. In our tests in GaN, this method's emission peaks were 0.15 to 0.9 eV too low.", "These further numbers aren't settled. A state at a charge of +1 isn't counted, since this method can't put a further, loosely held hole on the same footing as the trapped first one. If it is counted, then by r²SCAN's own states, at +1, 0 and −1, without the trapped one, (+1/0) lies 0.35 eV above the valence-band top.", "By this method a hole also traps itself in the perfect crystal, by 1.06 eV, so no more than the rest of its depth binds it to the defect.", "O₂ is taken as no richer than at 1000 K and 1 bar, and all else is at 0 K. With the Fermi level less than 1.65 eV below the conduction-band bottom its energy is below zero, so it would form until it had pushed the Fermi level back."]}, "run_times": {"this_property": ["Our DFT code, r²SCAN single point (20 atoms, 36 k-points): 14 s on 4 vCPUs (AMD EPYC).", "Our DFT code, HSE06 single point with band energies (20 atoms, 20 k-points, bands at 3 k-points): 68 s on 16 vCPUs (AMD EPYC).", "Our DFT code, r²SCAN single point with band energies (20 atoms, 72 k-points, bands at 4 k-points): 21 s on 4 vCPUs (AMD EPYC).", "Our DFT code, r²SCAN DFPT Γ-point phonons, permittivity and Born charges with their ground state (20 atoms, 36 k-points, further k-points of its own for the field's response): 64 s on 16 vCPUs (AMD EPYC).", "pydefect, finite-size charge corrections, 15 runs: 2 to 4 s each on 4 vCPUs (AMD EPYC), summing to 40 s.", "Its runs, timed or not, include those on the perfect crystal, and any on an element, but not those behind its hull of competing phases."]}}